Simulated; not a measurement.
{"formula": "Tl5MnCl8", "space_group": "Cmmm", "property": "electric field gradients and quadrupole couplings", "method": {"name": "r²SCAN+U+rVV10 (U = 1.7 eV on Mn)", "program": "dft", "known_error": "In our tests on 74 crystals, none a known magnet or with a U, 83 quadrupole couplings lay typically 10% from the measured ones, but small ones can be far off, and in four salts with nearly degenerate d orbitals Fe's Mössbauer splittings were mostly 1.6 to 3 times too large."}, "notes": ["The gradients are for atoms at rest. Vzz is the tensor's principal value of largest size. A coupling is the size of eQVzz/h, for the isotope's tabulated quadrupole moment Q (Stone, IAEA, INDC(NDS)-0833, 2021). A site's number counts its element's sites in the structure's order.", "Spin–orbit coupling is left out, which can move the gradients at and beside Tl. In our tests it moved some heavy elements' by next to nothing, and Bi's in Bi₂Se₃ by over half.", "We haven't compared a gradient at Tl1 and Tl2 with measurement, so the known error doesn't cover it.", "The gradients are those of the magnetic state, whose order, uneven filling of the orbitals or slight distortion can give a site a gradient or an asymmetry that the structure's symmetry forbids. Where it makes a site's atoms differ, the largest is given. An NQR line leaves out the hyperfine field of that order, which would split it.", "The remaining notes are on the crystal's structure and ground state.", "In our tests on five chlorides and bromides, the gap in r²SCAN with a U was up to 1.5 eV too narrow.", "r²SCAN+U+rVV10 can choose the wrong magnetic order, or give one to a crystal that really has none."], "caution": "The crystal's structure or ground state is in some doubt; see the notes after the results.", "values": {"sites": {"Tl1": {"Vzz_1e21_V_per_m2": 13.0, "asymmetry": 0.38}, "Tl2": {"Vzz_1e21_V_per_m2": 8.78, "asymmetry": 0.16}, "Mn": {"Vzz_1e21_V_per_m2": -3.47, "asymmetry": 0.04, "isotope": "55Mn", "quadrupole_coupling_size_MHz": 27.7, "highest_NQR_line_MHz": 8.3}, "Cl1": {"Vzz_1e21_V_per_m2": -1.09, "asymmetry": 0.13, "Vzz_axis": "along b (towards a neighbouring Tl)", "isotope": "35Cl", "quadrupole_coupling_size_MHz": 2.15, "highest_NQR_line_MHz": 1.08}, "Cl2": {"Vzz_1e21_V_per_m2": 2.44, "asymmetry": 0.02, "Vzz_axis": "along b (towards a neighbouring Mn)", "isotope": "35Cl", "quadrupole_coupling_size_MHz": 4.82, "highest_NQR_line_MHz": 2.41}, "Cl3": {"Vzz_1e21_V_per_m2": 13.9, "asymmetry": 0.24, "Vzz_axis": "towards a neighbouring Mn", "isotope": "35Cl", "quadrupole_coupling_size_MHz": 27.4, "highest_NQR_line_MHz": 13.8}}}, "structure": {"cell": {"a": 8.818, "b": 12.488, "c": 8.838}, "sites": [["Tl", "2a", 0, 0, 0], ["Tl", "8m", 0.25, 0.25, 0.2523], ["Mn", "2d", 0, 0, 0.5], ["Cl", "4i", 0, 0.2523, 0], ["Cl", "4j", 0, 0.21, 0.5], ["Cl", "8o", 0.1879, 0, 0.3152]], "relaxed_in": "r²SCAN+U+rVV10 (U = 1.7 eV on Mn)", "starting_structure": "a calculated one, made by putting other elements into a structure from the Materials Project or the Crystallography Open Database and relaxing it with the learned potential PET-OMat"}, "ground_state": {"method": "r²SCAN+U+rVV10", "program": "dft", "energy_above_hull_meV_per_atom": 115, "magnetic_order": "antiferromagnetic", "kind_of_order_is_decided_in_this_method": false}, "notes_on_the_results": {"notes": ["By Löwdin's projections, Cl1's p orbital along the axis of Vzz holds 1.86 electrons, and the two across it 1.80 each on average; Cl2's p orbital along the axis of Vzz holds 1.85 electrons, and the two across it 1.82 each on average; Cl3's p orbital along the axis of Vzz holds 1.68 electrons, and the two across it 1.88 each on average. These counts move charge from anions to cations, so they compare only between sites with like neighbours, and to about 0.03 electron. In our tests an imbalance of under 0.2 electron followed the gradient poorly.", "The remaining notes are on the crystal's structure and ground state.", "The magnetic order is undecided, since the lowest states are too close to rank with confidence.", "The electrons with a U may settle in several states, and this is the lowest that a search found in this cell.", "The ground state's band edges weren't searched for again with spin–orbit coupling, so its gap with that may be too wide."]}, "run_times": {"this_property": ["r²SCAN+U+rVV10 single point with electric field gradients (28 atoms, 96 k-points, spin-polarised): 76 s on 16 vCPUs (Intel Xeon).", "r²SCAN+U+rVV10 single point (28 atoms, 96 k-points, spin-polarised): 57 s on 16 vCPUs (AMD EPYC).", "Together these used 35 vCPU-minutes."]}}